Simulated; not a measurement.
{"formula": "SrO2", "space_group": "Pnma", "property": "effective masses", "method": {"name": "r²SCAN without spin–orbit coupling or phonons, as the bare bands' conductivity masses, averaged over each edge's carriers at 300 K", "program": "The DFT code and BoltzTraP2 26.3.1", "known_error": "In our tests against HSE06 with spin–orbit coupling, r²SCAN's mean masses were 8% off for the electrons of 12 semiconductors and 13% off for the holes of nine, which were mostly too light."}, "notes": ["A carrier's mass is the harmonic mean over directions.", "The distance to the next band is the least at one k-point, among the states within 0.1 eV of the edge.", "The calculated cell is nearly 4 copies of a smaller one. That folds the bands, so the next band can be the same one, brought from another wavevector.", "The remaining notes are on the crystal's structure and ground state.", "The crystal's structure is within 0.1 Å of space group Immm.", "The gap in r²SCAN is typically 20 to 30% too narrow, by our tests."], "caution": "The crystal's structure or ground state is in some doubt; see the notes after the results.", "structure": {"cell": {"a": 8.463, "b": 4.895, "c": 4.402}, "sites": [["Sr", "4c", 0.125, 0.25, 0.2432], ["O", "4c", 0.3708, 0.25, 0.5745], ["O", "4c", 0.3794, 0.25, 0.9141]], "relaxed_in": "r²SCAN", "starting_structure": "a calculated one from the Materials Project"}, "values": {"electron_mass_mₑ": 0.69, "electron_masses_by_direction_mₑ": {"along c": 0.35, "along a": 0.76, "along b": 5.2}, "electron_density_of_states_mass_mₑ": 1.7, "effective_density_of_conduction_states_at_300_K_per_cm3": 5.5e+19, "distance_to_the_next_conduction_band_eV": 0.0, "hole_mass_mₑ": 1.6, "hole_masses_by_direction_mₑ": {"along c": 1.3, "along a": 1.3, "along b": 3.4}, "hole_density_of_states_mass_mₑ": 3.4, "effective_density_of_valence_states_at_300_K_per_cm3": 1.5e+20, "distance_to_the_next_valence_band_eV": 0.0}, "ground_state": {"method": "r²SCAN", "program": "dft", "energy_above_hull_meV_per_atom": 23, "magnetic_order": "none"}, "notes_on_the_results": {"notes": ["Two bands meet at the conduction bottom.", "Two bands meet at the valence top.", "The remaining notes are on the crystal's structure and ground state.", "The crystal's relaxation moved far from the starting structure.", "The crystal lies 23 meV per atom above another structure of this formula, one from OQMD in space group C2/c.", "Another structure of this formula, a measured one (COD 1010114) in space group I4/mmm, lies 13 meV per atom below the crystal."]}, "run_times": {"this_property": ["r²SCAN single point with band energies, 2 runs (12 atoms, 48 k-points): 10 s (bands at 2 k-points) and 12 s (bands at 60 k-points) on 4 vCPUs (Intel Xeon).", "r²SCAN single point with band energies, 5 runs (12 atoms, 48 k-points): from 5 s (bands at 218 k-points) to 16 s (bands at 320 k-points) on 16 vCPUs, summing to 42 s.", "BoltzTraP2, band interpolation and Boltzmann transport (12 atoms, 6 bands, 757 irreducible k-points): 30 s on 4 vCPUs (Intel Xeon).", "Together these used 15 vCPU-minutes."]}}